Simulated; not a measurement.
{"formula": "Na4TmSc3Se8", "space_group": "R-3m", "property": "refractive index and optical absorption", "method": {"name": "r²SCAN by independent particles, moved to HSE06's gap, without excitons, local fields, phonons or spin–orbit coupling", "program": "our DFT code", "known_error": "We have no test with 4f electrons held in the core, and in our tests on 54 other crystals with direct gaps over 1.2 eV, it missed the refractive index measured below the gap by 3% on average."}, "notes": ["The 4f electrons of Tm are held in the core, so every transition from or to them is missing, and the real crystal can absorb light below these onsets.", "The onsets share the error of HSE06's gap. In our tests on six semiconductors with 4f electrons in the core, HSE06's gap was narrower than the measured one, mostly an edge of absorption, by 0.35 eV on average and by up to 0.6.", "The remaining notes are on the crystal's structure and ground state.", "Tm is calculated as trivalent, with its 4f electrons held in the core, so their moment and levels are left out. Its PAW file is pslibrary's, regenerated with an added f projector that was set by agreement with VASP.", "Tm's empty 4f level may really lie below the conduction band, and narrow the gap.", "The gap in r²SCAN is typically 20 to 30% too narrow, by our tests."], "values": {"refractive_index_at_long_wavelengths": 2.45, "electronic_permittivity": 6.01, "refractive_index_at_589_nm": 2.66, "refractive_index_at_589_nm_by_polarisation": {"across c": 2.75, "along c": 2.47}, "birefringence_at_long_wavelengths": 0.183, "birefringence_at_589_nm": 0.281, "abbe_number": null, "onset_of_direct_absorption_at_1_per_μm_eV": 3.02, "onset_above_band_gap_eV": 0.71, "onset_of_direct_absorption_at_10_per_μm_eV": 3.15, "direct_absorption_at_589_nm_per_μm": 0, "efficiency_of_an_ideal_solar_cell_0.5_μm_thick_by_direct_absorption_percent": 6.3}, "structure": {"cell": {"a": 7.929, "c": 20.659}, "sites": [["Na", "3a", 0, 0, 0], ["Na", "9e", 0.5, 0, 0], ["Tm", "3b", 0, 0, 0.5], ["Sc", "9d", 0.5, 0, 0.5], ["Se", "6c", 0, 0, 0.2395], ["Se", "18h", 0.163, 0.837, 0.0924]], "relaxed_in": "r²SCAN", "starting_structure": "a calculated one from the Alexandria database"}, "ground_state": {"method": "r²SCAN", "program": "our DFT code", "energy_above_hull_meV_per_atom": 4, "magnetic_order_without_4f_moments": "none"}, "notes_on_the_results": {"notes": ["Every transition is moved up by 0.55 eV, which makes the least direct gap 2.30 eV, as in HSE06. That is also its band gap. The calculated cell is nearly 4 copies of a smaller one, whose bands it folds together, so the least direct gap here may be an indirect gap of that smaller cell.", "The transition across r²SCAN's least direct gap, at Γ in this cell's folded zone, is weak: its Kane energy 2|p|²/m is 0.03 eV, as a mean over polarisations (0.04 across c and 0.00 along c). Several states lie at each end, and the Kane energy is summed over those at one end. The first transition at that point whose mean Kane energy is 1 eV or more lies 0.74 eV higher.", "Direct absorption that is under 1 per μm, but can still matter in a thick piece, begins at the least direct gap of 2.30 eV.", "Some polarisation reaches 1 per μm at 3.00 eV, and at 3.29 eV all of them do, a spread of 0.29 eV. By axis, it is first reached at 3.00 eV across c and 3.29 eV along c.", "Up to 9 eV, the mean ε₂, smoothed by 0.1 eV, has peaks of 10 at 3.6 eV, 8.4 at 5.3 eV and 6.0 at 8.5 eV.", "The mean index rises by 0.2188 from 656 to 486 nm, for an Abbe number of 7.6, which doesn't count, since the crystal absorbs at or near those wavelengths.", "Sunlight (AM1.5G) offers 8.9 mA/cm² above the band gap of 2.30 eV, of which a film 500 nm thick on a mirror, with no reflection at its front, absorbs 3.5. With only the radiative loss of a perfect absorber with that gap, a film's efficiency would be 6.3%."]}, "run_times": {"this_property": ["Our DFT code, HSE06 single point with band energies (16 atoms, 3×3×3 k-mesh, bands at 3 k-points): 50 s on 16 vCPUs (AMD EPYC).", "Our DFT code, r²SCAN single point with independent-particle optics (16 atoms, 4×4×4 k-mesh, 194 bands, k·p interpolation between the k-points): 2.2 min on 4 vCPUs (Intel Xeon).", "Our DFT code, r²SCAN single point with independent-particle optics (16 atoms, 4×4×4 k-mesh, 1 k-point for the optics, 48 empty bands): 34 s on 4 vCPUs (Intel Xeon).", "Together these used 24 vCPU-minutes."]}}